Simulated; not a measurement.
{"formula": "K3PS4", "space_group": "Pnma", "property": "electronic permittivity and Born charges", "method": {"name": "HSE06 perturbation theory, with the ions held, on the structure from r²SCAN+rVV10", "program": "dft", "known_error": "In our tests of HSE06 on 19 crystals without moments, the electronic permittivity was typically 2% from the measured one, and at worst 35% too low."}, "notes": ["The indices and the reflectance, at normal incidence, hold well below the gap and above the vibrations, and the polarisability is by Clausius and Mossotti's relation. A single permittivity is a mean over directions, and the single index and the reflectance follow from the mean electronic permittivity. The principal indices are listed lowest first, and the birefringence is their spread.", "Tensors have x along a and y in the plane of a and b, and a Born tensor is that of the atom at its site's listed position, with a row for each direction of the field. An element's sites are numbered in the structure's order.", "The structure's stability wasn't tested in HSE06.", "The remaining notes are on the crystal's structure and ground state.", "The gap in r²SCAN+rVV10 is typically 20 to 30% too narrow, by our tests."], "caution": "Some of these results are doubtful; see the notes after them.", "structure": {"cell": {"a": 8.944, "b": 10.445, "c": 9.019}, "sites": [["K", "4c", 0.1468, 0.25, 0.0866], ["K", "8d", 0.0478, 0.5422, 0.2969], ["P", "4c", 0.2206, 0.25, 0.5205], ["S", "4c", 0.0122, 0.25, 0.4231], ["S", "4c", 0.1995, 0.25, 0.7464], ["S", "8d", 0.1677, 0.5879, 0.9579]], "relaxed_in": "r²SCAN+rVV10", "starting_structure": "a measured one from the Crystallography Open Database"}, "values": {"electronic_permittivity": 3.37, "refractive_index": 1.84, "principal_refractive_indices": [1.824, 1.838, 1.845], "birefringence": 0.021, "reflectance_below_the_gap": 0.087, "electronic_polarisability_Å3_per_formula_unit": 22.2, "electronic_permittivity_tensor": [[3.38, 0, 0], [0, 3.4, 0], [0, 0, 3.33]], "born_charges_e": [{"site": "K1", "mean": 1.32, "tensor": [[1.4, 0, 0.02], [0, 1.12, 0], [-0.06, 0, 1.45]]}, {"site": "K2", "mean": 1.14, "tensor": [[1.11, -0.16, -0.03], [-0.02, 1.23, -0.04], [-0.09, -0.08, 1.08]]}, {"site": "P", "mean": 2.55, "tensor": [[2.44, 0, -0.02], [0, 2.68, 0], [-0.09, 0, 2.53]]}, {"site": "S1", "mean": -1.57, "tensor": [[-2.23, 0, -0.48], [0, -1.18, 0], [-0.39, 0, -1.3]]}, {"site": "S2", "mean": -1.52, "tensor": [[-1.04, 0, 0.11], [0, -1.08, 0], [0.12, 0, -2.44]]}, {"site": "S3", "mean": -1.53, "tensor": [[-1.4, -0.43, -0.24], [-0.52, -2.0, -0.31], [-0.22, -0.31, -1.19]]}]}, "ground_state": {"method": "r²SCAN+rVV10", "program": "dft", "energy_above_hull_meV_per_atom": 0, "magnetic_order": "none"}, "notes_on_the_results": {"notes": ["Those differ slightly, which adds to the error of any difference between the runs, and can by itself fail a check.", "The field's k-mesh was a little too coarse. So HSE06's response is corrected by two thirds of the change that r²SCAN shows from that mesh to a converged one, since HSE06's electronic permittivity changed by about that share in our tests. Uncorrected, the mean electronic permittivity is 3.32.", "The remaining notes are on the crystal's structure and ground state.", "Learned potentials relaxed some other structures of this formula and put them higher, and DFT didn't calculate them, so one may still be lower."]}, "run_times": {"this_property": ["HSE06 single point (32 atoms, 4 k-points): 17 s on 16 vCPUs (Intel Xeon).", "HSE06 DFPT permittivity and Born charges with their ground state (32 atoms, 4 k-points): 13 min on 32 vCPUs (Intel Xeon).", "r²SCAN DFPT permittivity and Born charges with their ground state (32 atoms, 4 k-points): 1.9 min on 16 vCPUs (Intel Xeon).", "r²SCAN DFPT permittivity and Born charges with their ground state (32 atoms, 3×3×3 k-mesh, further k-points of its own for the field's response): 31 s on 16 vCPUs (AMD EPYC).", "Together these used 7.6 vCPU-hours."]}}